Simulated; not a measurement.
{"formula": "MgCdSeS", "space_group": "P3m1", "property": "orbital make-up of the electronic states", "method": {"name": "r²SCAN+rVV10, with Löwdin's projections of the states", "program": "our DFT code", "known_error": "In our tests on 61 crystals, our DFT code and VASP agreed within 0.05 eV on a centre and 1 point on a share nine times in ten, but another choice of orbitals often changes a share by 10 to 60% of itself, and typically moves a centre by 0.1 eV, or by 0.3 for an early metal's d and 0.7 for a metal's p."}, "notes": ["Our DFT code projects the states on free atoms' orbitals, made orthogonal by Löwdin's method, and our own script averages over energy, so counts and shares are approximate.", "A shell's centre is the mean energy of the middle 80% of its filled states, over all its element's atoms, and its marks are the means around their 10% and 90% points. Its count includes its share of the bonds, so a formally empty shell has one too.", "In our tests against measurement (in arXiv:1505.05245 and arXiv:2007.11150), r²SCAN put the d states of Zn and Cd 1.6 to 3.2 eV too high.", "Energies are from the valence-band top, and states are counted down to −17 eV. A shell may have gaps between its marks, so its centre is a mean and needn't be a level. Weight in a distant band can pull a mark far out, and the centre too.", "The shares of the highest filled and the lowest empty state are means over any states that are degenerate with them. Those within 0.3 eV can differ, since a flatter band nearby can outweigh that state.", "These states are calculated without spin–orbit coupling, which would split Se 4p.", "The remaining notes are on the crystal's structure and ground state.", "The gap in r²SCAN+rVV10 is typically 20 to 30% too narrow, by our tests."], "caution": "Some of these results are doubtful; see the notes after them.", "structure": {"cell": {"a": 4.176, "c": 6.747}, "sites": [["Mg", "1a", 0, 0, 0], ["Cd", "1b", "1/3", "2/3", 0.4843], ["Se", "1b", "1/3", "2/3", 0.876], ["S", "1a", 0, 0, 0.3619]], "relaxed_in": "r²SCAN+rVV10", "starting_structure": "a calculated one from the Open Quantum Materials Database"}, "values": {"filled_shells": {"Cd 4d": {"electrons_per_atom": 10.0, "centre_eV": -7.33, "lower_mark_eV": -7.6, "upper_mark_eV": -6.9}, "Se 4p": {"electrons_per_atom": 5.4, "centre_eV": -1.48, "lower_mark_eV": -3.1, "upper_mark_eV": -0.5}, "S 3p": {"electrons_per_atom": 5.3, "centre_eV": -1.8, "lower_mark_eV": -4.1, "upper_mark_eV": -0.5}}, "shares_within_0.3_eV_of_the_valence_band_top_percent": {"S 3p": 51, "Se 4p": 43, "Cd 4d": 4, "the rest": 2}, "shares_within_0.3_eV_of_the_conduction_band_bottom_percent": {"S 3p": 7, "Se 4p": 3, "the rest": 90}, "shares_of_the_highest_filled_state_percent": {"S 3p": 56, "Se 4p": 38, "Cd 4d": 5, "the rest": 1}, "shares_of_the_lowest_empty_state_percent": {"S 3p": 3, "Se 4p": 1, "the rest": 96}}, "ground_state": {"method": "r²SCAN+rVV10", "program": "our DFT code", "energy_above_hull_meV_per_atom": 79, "magnetic_order": "none"}, "notes_on_the_results": {"notes": ["The rest of the states lies in shells that aren't named, such as most elements' outer s, or in no orbital, as between the atoms. At the conduction-band bottom it is so large that the named shells are a poor description. Most metals' empty p shells aren't projected on, so their neighbours' counts and shares take in part of that weight."]}, "run_times": {"this_property": ["Our DFT code, r²SCAN+rVV10 single point with density of states (4 atoms, 196 k-points, 2,025-point k-mesh for the density of states): 29 s on 4 vCPUs (AMD EPYC)."]}}